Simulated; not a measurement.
{"formula": "K2ZnHfO4", "space_group": "I-4", "property": "electric field gradients and quadrupole couplings", "method": {"name": "r²SCAN", "program": "dft", "known_error": "In our tests on 74 crystals, 83 quadrupole couplings of various elements lay typically 10% from the measured ones, and within 25% four times in five, though small ones can be far off."}, "notes": ["The gradients are for atoms at rest. Vzz is the tensor's principal value of largest size. A coupling is the size of eQVzz/h, for the isotope's tabulated quadrupole moment Q (Stone, IAEA, INDC(NDS)-0833, 2021). A site's number counts its element's sites in the structure's order.", "Spin–orbit coupling is left out, which can move the gradients at and beside Hf. In our tests it moved some heavy elements' by next to nothing, and Bi's in Bi₂Se₃ by over half.", "The remaining notes are on the crystal's structure and ground state.", "The gap in r²SCAN is typically 20 to 30% too narrow, by our tests."], "values": {"sites": {"K1": {"Vzz_1e21_V_per_m2": 3.08, "asymmetry": 0.0, "isotope": "39K", "quadrupole_coupling_size_MHz": 4.49, "highest_NQR_line_MHz": 2.24}, "K2": {"Vzz_1e21_V_per_m2": 1.82, "asymmetry": 0.0, "isotope": "39K", "quadrupole_coupling_size_MHz": 2.65, "highest_NQR_line_MHz": 1.33}, "Zn": {"Vzz_1e21_V_per_m2": 4.12, "asymmetry": 0.0, "Vzz_axis": "along c", "isotope": "67Zn", "quadrupole_coupling_size_MHz": 12.1, "highest_NQR_line_MHz": 3.64}, "Hf": {"Vzz_1e21_V_per_m2": 10.9, "asymmetry": 0.0, "isotope": "177Hf", "quadrupole_coupling_size_MHz": 889, "highest_NQR_line_MHz": 190}, "O": {"Vzz_1e21_V_per_m2": 3.14, "asymmetry": 0.62, "isotope": "17O", "quadrupole_coupling_size_MHz": 1.94, "highest_NQR_line_MHz": 0.547}}}, "structure": {"cell": {"a": 5.806, "c": 8.06}, "sites": [["K", "2a", 0, 0, 0], ["K", "2c", 0, 0.5, 0.25], ["Zn", "2b", 0, 0, 0.5], ["Hf", "2d", 0, 0.5, 0.75], ["O", "8g", 0.1454, 0.257, 0.6194]], "relaxed_in": "r²SCAN", "starting_structure": "a calculated one from the Alexandria database"}, "ground_state": {"method": "r²SCAN", "program": "dft", "energy_above_hull_meV_per_atom": 55, "magnetic_order": "none"}, "run_times": {"this_property": ["r²SCAN single point with electric field gradients (8 atoms, 7×7×7 k-mesh): 18 s on 4 vCPUs (Intel Xeon)."]}}